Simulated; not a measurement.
{"material": "amorphous SnO₂", "defect": "Si in place of Sn", "method": "These results are calculated by density functional theory, in the hybrid HSE06 unless a key names another functional. The film is modelled by 6 periodic cells, with no surface, which were chosen from 8 for a low energy and a wide gap. First the learned potential PET-MAD-S 1.6 quenched them from the melt at about 60 K/ps, with springs to keep hot anions from pairing. r²SCAN then aged each by keeping whichever of over 100 local disturbances lowered it, and r²SCAN+rVV10 relaxed it to zero stress. Plain r²SCAN then relaxed its atoms once more. Each site is a random Sn atom of a cell. The film only relaxes about the defect, and isn't melted or annealed with it, so an impurity that was there during growth may be bonded otherwise. Our plane-wave PAW DFT code relaxed each charge at fixed volume and spin, first in r²SCAN (500 eV) from distorted starts and from the neighbouring charges' structures, and then in HSE06 (450 eV) from the best of those, at the k-point (¼, ¼, ¼), with Γ too for the band edges. Spin–orbit coupling and zero-point motion are left out. Charged cells have Kumagai and Oba's correction, and vertical levels that of Gake et al., both in our own code, with the film's dielectric constants from perturbation theory in r²SCAN, at Γ in one to three of its cells.", "known_error": "In our tests, mostly on vacancies, H and main-group guests in oxides and nitrides, a site's thermodynamic level in HSE06 moved by 0.05 eV in VASP at the same structures (root mean square), by 0.2 in a cell four times as large, and by 0.2 with 60% more starts, which moved a mean of six sites by 0.1. Most hardly moved, and a few by 1 eV or more. Those starts moved HSE06's vertical levels by 0.4 eV, and formation energies in both HSE06 and r²SCAN by 0.2, apart from two sites in Si₃N₄. Where we compared them, HSE06's gaps of such cells lay from about 1.5 eV under measured ones (SiO₂ and AlN) to about 1 over (Nb₂O₅), so whether a level near an edge is in a real film's gap isn't settled.", "check_against_measurements": "In HSE06, eleven vertical levels in amorphous oxides were 0.9 eV from measured absorption, photoemission and detrapping energies (root mean square), which misses our bar of 0.6, though an absorption also has the attraction that these leave out. The error in a change was 1.2 eV, against 2.1 for predicting none. HSE06's thermodynamic levels in two silicate glasses failed against redox potentials in melts: under 80% of pairs were in order, and changes were worse than predicting none. A melt compensates each charge and these cells don't, and the errors follow the defect's charge, by about 1 eV for each unit.", "definitions": "A level is the Fermi level at which two relaxed charges are equal in energy, whatever barrier lies between them. A vertical level keeps the atoms of its first charge, and has no attraction between electron and hole. Each method's edges are its own highest filled and lowest empty levels of the same cell with nothing added. They can be tail states, and they and the film's own traps can lie on the miscoordinated atoms that a fast quench leaves. U is the level at which a charge gains an electron less that at which it loses one. It is given only at sites where every carrier is on or beside the defect, and the spin on the Si changes in both steps with no bond between anions made or broken, so its mean needn't be the difference of the mean levels. A carrier counts as spread if under about half of it lies in a sphere of 15 atoms' volume. So small a cell can't hold a shallow, hydrogen-like state. A state with no unpaired electron is spin-restricted. Each method has its own state of each charge, which is the lowest that it found, except that one with a spread carrier has to be 0.7 eV lower to count, and one with a carrier trapped elsewhere 0.5 eV. Charges that weren't tried can be lower, as the film itself can trap further carriers. A bond is any contact within 0.45 Å of the covalent radii's sum that no third atom bridges at over 80°. Formation energies have the Fermi level at the method's own valence edge, and exchange atoms with Si and grey Sn. They leave out what the glass itself gained, where undoing the defect shows a gain. If the Si held all the change, its formal valence would be the charge plus 4. An atom's spin or share is that in its Voronoi cell.", "charges_tried": ["+1", "0", "−1", "−2"], "site": "2 of 6", "place_angstrom": [4.94, 5.12, 0.56], "bonds_of_the_Sn_that_was_there_in_r2scan": "O at 2.00, O at 2.00, O at 2.05, O at 2.06, O at 2.07, O at 2.10 Å", "the_host_cells_atoms_by_number_of_bonds_in_r2scan": {"O": {"2": 4, "3": 56, "4": 10}, "Sn": {"5": 3, "6": 23, "7": 9}}, "structure_before_relaxing_made_from_the_r2scan_host": {"lattice_angstrom": [[10.684, 0.079, 0.091], [0.08, 10.885, -0.534], [0.09, -0.547, 10.943]], "positions_angstrom": {"O1": [8.54, 5.95, 9.54], "O2": [9.64, 9.65, 10.54], "O3": [2.0, 9.59, 6.61], "O4": [3.53, 5.63, 8.74], "O5": [5.87, 1.41, 10.62], "O6": [6.85, 0.11, 1.26], "O7": [3.87, 0.98, 1.04], "O8": [8.91, 6.04, 1.43], "O9": [4.25, 3.49, 10.02], "O10": [4.95, 7.93, 4.09], "O11": [1.84, 1.67, 6.07], "O12": [7.99, 8.51, 0.15], "O13": [8.83, 10.23, 6.67], "O14": [2.06, 0.23, 3.37], "O15": [10.3, 2.63, 3.07], "O16": [9.16, 7.64, 7.23], "O17": [1.13, 5.46, -0.35], "O18": [10.37, 3.08, 8.44], "O19": [6.33, 6.54, 7.89], "O20": [7.32, 1.77, 6.34], "O21": [7.61, 7.57, 5.33], "O22": [5.47, 6.43, 10.62], "O23": [8.42, 0.75, 9.79], "O24": [5.09, 8.65, 7.17], "O25": [8.56, 5.65, 3.9], "O26": [0.25, 7.4, 5.25], "O27": [2.28, 2.73, 3.47], "O28": [2.45, 8.67, 4.12], "O29": [8.01, 2.98, 4.08], "O30": [2.71, 10.86, 9.08], "O31": [10.23, 0.19, 2.75], "O32": [5.16, 9.18, 9.87], "O33": [7.83, -0.03, 3.62], "O34": [2.99, 7.88, 9.74], "O35": [8.17, 4.74, 6.55], "O36": [3.17, 7.04, 6.53], "O37": [9.96, 8.47, 2.33], "O38": [4.56, 3.54, 1.83], "O39": [2.04, 3.08, 0.85], "O40": [3.33, 5.92, 1.43], "O41": [6.21, 5.95, 1.94], "O42": [7.56, 8.81, 8.74], "O43": [4.84, 2.38, 5.44], "O44": [2.49, 4.12, 6.51], "O45": [5.7, 3.92, 7.39], "O46": [1.6, 10.46, 0.39], "O47": [0.34, 8.66, 8.39], "O48": [0.48, 5.07, 2.32], "O49": [5.03, 0.73, 3.43], "O50": [10.56, 10.27, 4.71], "O51": [9.55, 3.29, 11.33], "O52": [2.69, 5.81, 3.93], "O53": [1.7, 7.96, 1.78], "O54": [6.39, -0.06, 8.2], "O55": [0.21, 0.35, 8.24], "O56": [5.79, 5.1, 4.61], "O57": [9.85, 1.99, 6.09], "O58": [2.15, 2.53, 8.98], "O59": [0.2, 1.68, 0.08], "O60": [10.86, 7.25, 10.48], "O61": [7.4, 2.97, 1.64], "O62": [6.3, 10.06, 5.16], "O63": [7.15, 8.34, 2.58], "O64": [0.75, 5.83, 7.62], "O65": [4.14, 1.62, 8.04], "O66": [10.81, 4.8, 5.43], "O67": [3.81, -0.05, 5.98], "O68": [7.86, 2.95, 8.66], "O69": [4.33, 9.07, 1.82], "O70": [6.73, 4.84, -0.43], "Sn71": [3.39, 7.47, 2.79], "Sn72": [6.72, -0.47, 10.16], "Sn73": [9.26, 6.26, 5.73], "Sn74": [3.28, 1.38, 4.55], "Sn75": [2.43, 4.4, 2.45], "Sn76": [11.27, 3.11, 10.31], "Sn77": [6.7, 6.65, 3.78], "Sn78": [5.98, 9.79, 3.19], "Sn79": [-0.05, 9.17, 6.4], "Sn80": [3.5, 9.87, 0.16], "Sn81": [9.11, 4.2, 2.53], "Sn82": [7.84, 2.51, 10.61], "Sn83": [1.68, 6.39, 9.24], "Sn84": [3.55, 2.18, -0.57], "Sn85": [7.34, 6.72, 0.41], "Sn86": [6.68, 3.61, 5.5], "Sn87": [8.7, 9.86, 1.45], "Sn88": [0.61, 3.25, 6.6], "Sn89": [1.08, 1.45, 1.98], "Sn90": [4.81, 7.34, 8.83], "Sn91": [10.78, 6.82, 1.3], "Sn92": [2.24, 0.61, 7.71], "Sn93": [7.27, 4.88, 8.37], "Sn94": [0.85, 9.46, 3.05], "Sn95": [3.68, 8.76, 5.74], "Sn96": [0.62, 10.27, 9.58], "Sn97": [3.81, 3.76, 8.0], "Sn98": [8.89, 1.33, 7.81], "Sn99": [5.7, 1.81, 1.82], "Sn100": [1.74, 5.98, 5.78], "Sn101": [5.56, 0.88, 6.69], "Sn102": [9.27, 7.87, 9.33], "Sn103": [7.16, 8.94, 6.75], "Sn104": [9.19, 1.29, 4.32], "Si105": [4.94, 5.12, 0.56]}}, "gap_in_hse06_ev": 2.18, "gap_in_r2scan_ev": 1.09, "levels": [{"charges": "+1/0", "above_valence_edge_in_hse06_ev": 0.49, "below_conduction_edge_in_hse06_ev": 1.68, "above_valence_edge_in_r2scan_ev": -0.17, "notes_on_hse06": ["Here the spin changes on the atoms beside the Si, and hardly on the Si itself."]}, {"charges": "0/−1", "above_valence_edge_in_hse06_ev": null, "below_conduction_edge_in_hse06_ev": null, "notes_on_hse06": ["Here there is no value, as a carrier is spread over the cell at charge −1."]}, {"charges": "−1/−2", "above_valence_edge_in_hse06_ev": null, "below_conduction_edge_in_hse06_ev": null, "notes_on_hse06": ["Here there is no value, as a carrier is spread over the cell at charge −1."]}, {"charges": "0/−2", "above_valence_edge_in_hse06_ev": 3.16, "below_conduction_edge_in_hse06_ev": -0.99, "above_valence_edge_in_r2scan_ev": 2.2, "notes_on_hse06": ["Here it lies above the conduction edge, so charge −2 is at best metastable.", "Here a carrier lies mainly on the film's atoms beyond the defect's first neighbours at charge −2, in a trap that the film has anyway or that the defect made."]}], "vertical_levels": [{"from_charge": "+1", "to_charge": "0", "above_valence_edge_in_hse06_ev": 2.23, "below_conduction_edge_in_hse06_ev": -0.05, "notes_on_hse06": ["Here it lies within the conduction band."]}], "states_in_hse06": [{"charge": "+1", "unpaired_electrons": 1, "carriers": "on or beside the defect", "lowest_of_the_charges_tried_at_fermi_levels": "below 0.49 eV", "formation_energy_in_r2scan_ev": -2.64, "correction_included_in_hse06_ev": -0.04, "bonds_of_the_added_Si": "O at 1.60, O at 1.63, O at 1.63, O at 1.64 Å", "atoms_with_most_spin": [{"atom": "O70", "spin": 0.56, "from_the_added_atom_angstrom": 2.5, "bonds": "Sn at 2.08, Sn at 2.15, Sn at 2.25 Å"}, {"atom": "O9", "spin": 0.36, "from_the_added_atom_angstrom": 1.6, "bonds": "Si at 1.60, Sn at 2.06 Å"}], "other_minima": [{"uncorrected_energy_over_this_in_hse06_ev": -0.21, "unpaired_electrons": 1, "carriers": "some trapped elsewhere in the film"}, {"uncorrected_energy_over_this_in_hse06_ev": 0.12, "unpaired_electrons": 1, "carriers": "some trapped elsewhere in the film"}, {"uncorrected_energy_over_this_in_hse06_ev": 0.14, "unpaired_electrons": 1}], "unpaired_electrons_tried_in_either_method": [1], "starts": {"HSE06": 5, "r²SCAN": 18}, "largest_force_ev_per_angstrom": 0.034, "relaxed_positions_of_atoms_that_moved_over_0.15_angstrom": {"O3": [1.97, 9.77, 6.48], "O4": [3.59, 5.52, 8.84], "O5": [6.01, 1.5, 10.5], "O6": [7.07, 0.27, 1.18], "O7": [3.35, 0.97, 1.06], "O9": [4.94, 3.95, 10.77], "O11": [1.92, 1.49, 5.97], "O13": [8.82, 10.1, 6.58], "O16": [8.88, 7.4, 7.3], "O17": [1.28, 5.54, -0.21], "O18": [11.74, 2.74, 8.39], "O19": [6.32, 6.46, 8.1], "O20": [7.28, 1.78, 6.62], "O21": [7.59, 7.43, 5.24], "O22": [5.45, 6.49, 10.88], "O25": [8.52, 5.37, 3.9], "O26": [0.16, 7.41, 5.39], "O27": [2.39, 2.93, 3.93], "O29": [7.66, 2.48, 4.11], "O30": [2.56, 10.62, 8.96], "O31": [10.29, 0.28, 2.62], "O36": [3.0, 7.2, 6.78], "O38": [4.97, 2.9, 2.19], "O39": [2.09, 3.25, 1.29], "O40": [3.59, 5.82, 1.75], "O41": [6.2, 5.69, 1.87], "O43": [5.02, 2.23, 5.34], "O45": [5.77, 3.82, 7.56], "O46": [1.5, 10.2, 0.42], "O47": [0.25, 8.6, 8.25], "O48": [0.46, 5.25, 2.44], "O49": [5.13, 0.46, 3.39], "O50": [10.52, 10.36, 4.56], "O51": [9.89, 3.32, 11.24], "O52": [2.61, 5.98, 4.12], "O55": [0.06, 0.29, 8.17], "O56": [5.74, 4.96, 4.64], "O58": [3.04, 2.76, 9.82], "O59": [0.51, 1.67, 0.0], "O61": [7.83, 3.04, 1.63], "O62": [6.51, 9.97, 5.17], "O63": [6.99, 8.04, 2.56], "O65": [4.0, 1.64, 7.77], "O67": [3.99, -0.21, 5.75], "O68": [8.56, 3.11, 8.69], "O70": [6.88, 4.82, -0.53], "Sn74": [3.42, 1.33, 4.48], "Sn75": [2.27, 4.5, 2.84], "Sn76": [11.74, 3.12, 10.44], "Sn77": [6.69, 6.42, 3.78], "Sn78": [5.96, 9.55, 3.3], "Sn79": [0.01, 9.29, 6.32], "Sn81": [9.36, 4.23, 2.39], "Sn82": [8.08, 2.52, 10.58], "Sn84": [4.18, 2.63, 0.37], "Sn86": [6.64, 3.51, 5.61], "Sn87": [8.8, 9.99, 1.29], "Sn88": [0.84, 3.11, 6.32], "Sn89": [1.29, 1.35, 1.82], "Sn92": [2.14, 0.74, 7.84], "Sn94": [0.88, 9.52, 2.91], "Sn96": [0.7, 10.16, 9.51], "Sn99": [6.52, 1.73, 2.57], "Sn100": [1.69, 6.02, 5.98], "Sn103": [7.19, 8.79, 6.77], "Sn104": [9.37, 1.19, 4.31], "Si105": [4.93, 5.74, 0.83]}}, {"charge": "0", "unpaired_electrons": 0, "lowest_of_the_charges_tried_at_fermi_levels": "above 0.49 eV", "formation_energy_in_r2scan_ev": -2.81, "bonds_of_the_added_Si": "O at 1.56, O at 1.64, O at 1.65, O at 1.66 Å", "other_minima": [{"uncorrected_energy_over_this_in_hse06_ev": 0.17, "unpaired_electrons": 0}, {"uncorrected_energy_over_this_in_hse06_ev": 0.5, "unpaired_electrons": 0}], "unpaired_electrons_tried_in_either_method": [0], "starts": {"HSE06": 3, "r²SCAN": 10}, "largest_force_ev_per_angstrom": 0.004, "relaxed_positions_of_atoms_that_moved_over_0.15_angstrom": {"O3": [1.95, 9.82, 6.51], "O5": [5.94, 1.51, 10.53], "O6": [7.02, 0.23, 1.2], "O7": [3.3, 0.98, 1.1], "O9": [4.56, 3.97, 10.88], "O10": [4.79, 7.93, 4.25], "O11": [1.92, 1.48, 6.02], "O16": [8.87, 7.48, 7.26], "O17": [1.27, 5.53, -0.21], "O18": [11.63, 2.75, 8.38], "O19": [6.36, 6.45, 8.19], "O20": [7.26, 1.79, 6.63], "O21": [7.54, 7.4, 5.25], "O22": [5.42, 6.45, 10.87], "O24": [5.1, 8.46, 7.14], "O25": [8.52, 5.38, 3.89], "O26": [0.13, 7.42, 5.4], "O27": [2.37, 2.97, 3.98], "O28": [2.26, 8.77, 4.18], "O29": [7.64, 2.5, 4.12], "O30": [2.52, 10.56, 9.01], "O36": [2.9, 7.24, 6.82], "O38": [4.96, 2.88, 2.23], "O39": [2.06, 3.26, 1.31], "O40": [3.62, 5.88, 1.89], "O41": [6.22, 5.68, 1.82], "O43": [5.0, 2.24, 5.35], "O45": [5.74, 3.83, 7.55], "O46": [1.46, 10.19, 0.47], "O47": [0.23, 8.6, 8.27], "O48": [0.44, 5.25, 2.44], "O49": [5.09, 0.47, 3.41], "O50": [10.47, 10.35, 4.57], "O51": [9.87, 3.33, 11.24], "O52": [2.55, 5.99, 4.17], "O54": [6.24, -0.2, 8.2], "O55": [0.03, 0.29, 8.22], "O58": [2.93, 2.58, 9.74], "O59": [0.47, 1.66, 0.02], "O61": [7.84, 3.0, 1.63], "O62": [6.51, 9.98, 5.19], "O63": [6.93, 8.11, 2.61], "O64": [0.67, 5.77, 7.77], "O65": [4.0, 1.63, 7.75], "O67": [4.0, -0.23, 5.72], "O68": [8.62, 3.07, 8.66], "O69": [4.18, 9.02, 1.85], "O70": [6.94, 4.8, -0.59], "Sn71": [3.27, 7.57, 2.95], "Sn75": [2.27, 4.53, 2.86], "Sn76": [11.7, 3.11, 10.43], "Sn77": [6.7, 6.43, 3.73], "Sn78": [5.85, 9.56, 3.36], "Sn81": [9.35, 4.22, 2.39], "Sn82": [8.05, 2.55, 10.57], "Sn84": [4.12, 2.65, 0.41], "Sn85": [7.4, 6.6, 0.31], "Sn86": [6.6, 3.52, 5.6], "Sn88": [0.82, 3.1, 6.31], "Sn89": [1.23, 1.36, 1.85], "Sn92": [2.12, 0.78, 7.93], "Sn93": [7.42, 4.79, 8.4], "Sn94": [0.83, 9.53, 2.91], "Sn95": [3.56, 8.81, 5.85], "Sn97": [3.83, 3.66, 8.13], "Sn99": [6.51, 1.71, 2.58], "Sn100": [1.65, 6.02, 6.01], "Sn103": [7.17, 8.79, 6.79], "Sn104": [9.33, 1.17, 4.31], "Si105": [4.88, 5.72, 0.85]}}, {"charge": "−1", "unpaired_electrons": 1, "carriers": "some spread over the cell", "bonds_of_the_added_Si": "O at 1.56, O at 1.64, O at 1.65, O at 1.65 Å", "atoms_with_most_spin": [{"atom": "Sn104", "spin": 0.04, "from_the_added_atom_angstrom": 7.2, "bonds": "O at 2.05, O at 2.10, O at 2.12, O at 2.15, O at 2.16, O at 2.17 Å"}], "other_minima": [{"uncorrected_energy_over_this_in_hse06_ev": 0.15, "unpaired_electrons": 1}, {"uncorrected_energy_over_this_in_hse06_ev": 0.37, "unpaired_electrons": 1}], "unpaired_electrons_tried_in_either_method": [1], "starts": {"HSE06": 4, "r²SCAN": 13}, "largest_force_ev_per_angstrom": 0.02, "relaxed_positions_of_atoms_that_moved_over_0.15_angstrom": {"O3": [1.97, 9.82, 6.51], "O5": [5.95, 1.52, 10.54], "O6": [7.04, 0.25, 1.19], "O7": [3.31, 0.99, 1.1], "O9": [4.57, 3.98, 10.85], "O10": [4.84, 7.94, 4.23], "O11": [1.95, 1.47, 6.01], "O16": [8.89, 7.48, 7.25], "O17": [1.28, 5.54, -0.23], "O18": [11.65, 2.75, 8.35], "O19": [6.38, 6.46, 8.18], "O20": [7.28, 1.79, 6.63], "O21": [7.56, 7.41, 5.24], "O22": [5.44, 6.46, 10.86], "O24": [5.12, 8.46, 7.14], "O25": [8.52, 5.37, 3.88], "O26": [0.15, 7.42, 5.38], "O27": [2.35, 2.98, 4.0], "O28": [2.3, 8.77, 4.16], "O29": [7.63, 2.47, 4.1], "O30": [2.55, 10.56, 9.01], "O31": [10.22, 0.25, 2.61], "O36": [2.92, 7.25, 6.81], "O38": [4.93, 2.92, 2.22], "O39": [2.07, 3.27, 1.29], "O40": [3.63, 5.89, 1.87], "O41": [6.23, 5.67, 1.81], "O43": [5.01, 2.24, 5.34], "O45": [5.76, 3.83, 7.55], "O46": [1.47, 10.2, 0.46], "O47": [0.26, 8.6, 8.26], "O48": [0.47, 5.26, 2.43], "O49": [5.11, 0.48, 3.4], "O50": [10.49, 10.33, 4.56], "O51": [9.88, 3.32, 11.24], "O52": [2.59, 6.0, 4.16], "O54": [6.25, -0.2, 8.21], "O55": [0.06, 0.28, 8.22], "O58": [2.93, 2.58, 9.72], "O59": [0.48, 1.67, 0.01], "O61": [7.83, 3.03, 1.62], "O62": [6.53, 9.98, 5.2], "O63": [6.96, 8.08, 2.58], "O64": [0.69, 5.78, 7.75], "O65": [4.02, 1.63, 7.76], "O67": [4.02, -0.22, 5.72], "O68": [8.64, 3.08, 8.65], "O70": [6.95, 4.81, -0.6], "Sn71": [3.31, 7.59, 2.93], "Sn75": [2.3, 4.53, 2.85], "Sn76": [11.7, 3.12, 10.4], "Sn77": [6.7, 6.43, 3.72], "Sn78": [5.94, 9.58, 3.34], "Sn79": [0.02, 9.29, 6.33], "Sn81": [9.37, 4.22, 2.38], "Sn82": [8.06, 2.57, 10.56], "Sn84": [4.11, 2.66, 0.4], "Sn85": [7.42, 6.61, 0.31], "Sn87": [8.72, 9.91, 1.31], "Sn88": [0.86, 3.1, 6.27], "Sn89": [1.22, 1.38, 1.85], "Sn92": [2.14, 0.78, 7.93], "Sn93": [7.44, 4.8, 8.39], "Sn94": [0.85, 9.52, 2.9], "Sn97": [3.85, 3.66, 8.13], "Sn99": [6.49, 1.74, 2.54], "Sn100": [1.67, 6.02, 6.0], "Sn103": [7.19, 8.79, 6.79], "Sn104": [9.32, 1.15, 4.3], "Si105": [4.9, 5.72, 0.82]}}, {"charge": "−2", "unpaired_electrons": 0, "carriers": "some trapped elsewhere in the film", "formation_energy_in_r2scan_ev": 1.58, "correction_included_in_hse06_ev": 0.68, "bonds_of_the_added_Si": "O at 1.77, O at 1.78, O at 1.79, O at 1.79, O at 1.79, O at 1.90 Å", "trapped_pairs": [{"what": "a pair of electrons", "mainly_on": [{"atom": "Sn99", "share": 0.36, "from_the_added_atom_angstrom": 4.2, "bonds": "O at 2.13, O at 2.25, O at 2.32, O at 2.41 Å"}, {"atom": "O49", "share": 0.12, "from_the_added_atom_angstrom": 5.9, "bonds": "Sn at 1.95, Sn at 2.05, Sn at 2.41 Å"}]}], "other_minima": [{"uncorrected_energy_over_this_in_hse06_ev": 0.09, "unpaired_electrons": 0, "carriers": "some spread over the cell"}, {"uncorrected_energy_over_this_in_hse06_ev": 0.36, "unpaired_electrons": 0, "carriers": "some spread over the cell"}, {"uncorrected_energy_over_this_in_hse06_ev": 0.98, "unpaired_electrons": 2, "carriers": "some away from the defect"}], "unpaired_electrons_tried_in_either_method": [0, 2], "starts": {"HSE06": 4, "r²SCAN": 28}, "largest_force_ev_per_angstrom": 0.037, "relaxed_positions_of_atoms_that_moved_over_0.15_angstrom": {"O3": [1.92, 9.64, 6.49], "O4": [3.5, 5.69, 8.58], "O6": [7.11, 0.27, 1.23], "O7": [3.4, 1.07, 1.12], "O9": [4.31, 3.88, 10.14], "O14": [1.94, 0.29, 3.46], "O16": [8.98, 7.57, 7.24], "O18": [10.6, 3.04, 8.39], "O20": [7.32, 1.79, 6.7], "O21": [7.5, 7.39, 5.31], "O25": [8.54, 5.42, 3.91], "O27": [2.55, 2.75, 3.46], "O29": [7.76, 2.44, 4.19], "O30": [2.65, 10.55, 9.06], "O33": [7.83, -0.24, 3.62], "O38": [4.52, 3.85, 1.5], "O39": [1.98, 3.27, 0.95], "O40": [3.5, 6.0, 1.34], "O41": [6.03, 5.87, 1.87], "O43": [5.02, 2.2, 5.4], "O46": [1.49, 10.28, 0.48], "O49": [4.88, 0.25, 3.62], "O51": [9.69, 3.32, 11.23], "O54": [6.28, -0.22, 8.29], "O56": [5.81, 4.85, 4.56], "O58": [2.4, 2.45, 9.24], "O59": [0.38, 1.65, 0.09], "O61": [7.74, 3.22, 1.75], "O62": [6.43, 9.96, 5.29], "O63": [7.08, 8.05, 2.61], "O67": [3.85, -0.12, 6.14], "O68": [8.08, 3.12, 8.81], "O69": [4.26, 8.99, 1.63], "O70": [6.59, 4.85, -0.28], "Sn74": [3.37, 1.26, 4.57], "Sn75": [2.62, 4.47, 2.44], "Sn77": [6.65, 6.42, 3.76], "Sn78": [6.09, 9.57, 3.35], "Sn81": [9.4, 4.25, 2.4], "Sn84": [3.84, 2.61, -0.03], "Sn86": [6.71, 3.47, 5.63], "Sn87": [8.75, 9.95, 1.33], "Sn88": [0.68, 3.15, 6.49], "Sn89": [1.25, 1.47, 1.94], "Sn92": [2.37, 0.58, 7.83], "Sn99": [6.25, 1.94, 2.59], "Sn103": [7.14, 8.79, 6.85], "Sn104": [9.3, 1.1, 4.33], "Si105": [4.94, 5.31, 0.55]}}]}